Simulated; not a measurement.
{"material": "ZrO2 with Pb on 6.25% of the cation sites and compensating vacancies on 3.12% of the O sites, stress-free", "series": ["ZrO2 with 2 X on cation sites and 2 anion vacancies, in a cell of 32 formula units, stress-free: the element X changes", "Fluorite oxides with 2 Pb on cation sites and 2 anion vacancies, in a cell of 32 formula units, stress-free: the host changes", "ZrO2 with n Pb on cation sites and n anion vacancies, in a cell of 32 formula units, stress-free: the number n changes"], "method": "Plane-wave PAW DFT in our DFT code, with static nuclei, in a neutral periodic cell of 32 formula units, Zr30Pb2O62. Structures were searched with the learned potential PET-MAD, which also proposed the steps, and relaxed on r²SCAN+rVV10's forces at the k-point (¼, ¼, ¼). Values in r²SCAN, PBEsol and LDA are each relaxed again in that functional, on its own lattice, and HSE06's are single points on the r²SCAN+rVV10 structures. Energies, gaps and charges are taken on four k-points that include Γ, after a search for lower electronic states, which also tries spin in the main method, and in the others if the gap is narrow. A gap is between the last filled and the first empty level there, a defect's included. The smooth cutoff is centred at 570 eV, or 510 eV in HSE06. The cell's edges are free and its angles held. The polar phase's long axis is a, its polar and spacer layers alternate along b, and its polar axis is c. Space groups are those of the pure oxides. The starting state was tested for a plateau by relaxing its atoms further, towards 0.001 eV/Å, and then its cell if they moved, and any fall of over 0.5 meV per formula unit was kept. The reversed states and any minimum on a route weren't tested so. The cations are in one fixed quasi-random arrangement. Coordinations are Hoppe's effective ones, with their weighted bond lengths. The dopants' and vacancies' sites aren't searched again in the reversed state, so it can differ in energy. Uniform reversal is a climbing elastic band on which the rows of anions along c are held in step, as is the ions' net shift along a and b. The atoms are otherwise free. A barrier is its top over the starting state. That top wasn't tested for a second unstable direction, so a lower way may lie beside it. The polarisation is half the charge that a reversal moves along c, by Berry phases. Those phases, and the images' and the reversed state's energies, are at (¼, ¼, ¼). The steepest slope is the field along c at which the band's own path would run downhill throughout. Nothing is relaxed in a field, so it only estimates the intrinsic coercive field. Real films switch by nuclei and moving walls, at lower fields. The free path holds no atoms, and its barrier depends on the cell's size. It was searched with PET-MAD, on which its way between the saddles rests. The other methods have only the saddle that is highest in the main one.", "known_errors": ["The checks against measurements give mean differences, for r²SCAN+rVV10 unless another method is named. Our marks were set beforehand. A value's is in brackets, and changes between compositions or stresses have to be within 50% of their size, with 80% going the right way.", "The polarisation by the tetragonal route, against spontaneous ones inferred from Y-doped HfO2 films: 12% off on 3 values (mark 20%). This met our marks.", "That polarisation, against √3 times the remanent one of (111) HfO2 films with Ce, Y or Zr: 2.1 times as large on 5 values (mark 20%); the changes are 46% off; 2 of 2 go the right way. This missed our marks. A remanent value counts only the part of a film that is polar and switches.", "The steepest slope of a uniform reversal's energy against its polarisation, on the route where it's least, against the coercive fields along c of (111) HfO2 films with Ce, Y or Zr: 7.7 times as large on 5 values (mark 50%). This missed our marks. Films switch by nuclei and moving walls.", "Barriers have no measured values. Other dopants weren't checked, nor the effects of vacancies or strain.", "VASP's r²SCAN+rVV10 differs by 4% on 22 barriers (of 74 meV per formula unit on average).", "In undoped crystals, on 24 barriers (of 106 meV per formula unit on average), the differences from the RPA are 5% for r²SCAN+rVV10, 7% for r²SCAN, 5% for PBEsol, 9% for LDA and 12% for HSE06.", "The free path is searched twice, the second time harder, and the lower sound one is kept. ", "Our DFT code warns that the Berry phases' mesh is coarse, but 2×2×4 k-points changed 15 polarisations by 0.3% at most.", "Another quasi-random arrangement of the dopants changed 48 uniform barriers by 11% on average, and 37 meV per formula unit at most."], "starting_state": {"r²SCAN+rVV10": {"a_b_c_A": [5.302, 5.05, 5.119], "volume_per_cation_site_A3": 34.27, "by_element": {"Pb": {"coordination": 5.6, "bond_A": 2.427, "bader_charge_e": 1.36}, "Zr": {"coordination": 6.5, "bond_A": 2.14, "bader_charge_e": 2.68}, "O": {"coordination": 3.3, "bond_A": 2.143, "bader_charge_e": -1.34}}, "mean_anion_shifts_from_fluorite_A": {"tetragonal_along_a": 0.359, "polar_along_c": 0.284, "antipolar_along_c": 0.287}}, "gap_eV": {"r²SCAN+rVV10": 3.19, "HSE06": 3.93}}, "uniform_reversal": {"by the tetragonal structure": {"motion": "The threefold oxygens go back through their fluorite sites, and the same layers end polar.", "no_band_to_a_reversed_state": "In r²SCAN+rVV10 the reversed state relaxed to a structure nearer to the tetragonal phase. It ended 0.36 Å rms from the pure tetragonal phase, with 4 atoms over 0.7 Å from its sites, and 16% of the way to the polar phase.", "r²SCAN+rVV10": {"tetragonal_minimum": "a distorted one, in which only 27% of the Hf and Zr that could have eight bonds keep them", "anions'_mean_travel_against_the_cations_A": 0.238, "effective_charge_of_an_anion_over_that_travel_e": -2.0, "images": {"charge_switched_uC_per_cm2": [0.0, 6.5, 15.0, 23.0, 31.1, 37.9, 43.2], "energy_meV_per_formula_unit": [0.0, 13.4, 37.1, 43.4, 37.6, 22.2, 16.2], "largest_force_left_eV_per_A": 0.05}}, "top": {"r²SCAN+rVV10": {"a_b_c_A": [5.262, 5.112, 5.13], "volume_per_cation_site_A3": 34.51, "by_element": {"Pb": {"coordination": 5.6, "bond_A": 2.41, "bader_charge_e": 1.36}, "Zr": {"coordination": 6.3, "bond_A": 2.132, "bader_charge_e": 2.69}, "O": {"coordination": 3.2, "bond_A": 2.138, "bader_charge_e": -1.34}}, "mean_anion_shifts_from_fluorite_A": {"tetragonal_along_a": 0.305, "polar_along_c": 0.151, "antipolar_along_c": 0.124}}, "gap_eV": {"r²SCAN+rVV10": 3.66, "HSE06": 4.45}}}, "with the layers changing roles": {"motion": "The spacer layers turn polar as the polar ones turn into spacers. Halfway is the Pbcn structure, or the tetragonal one where the antipolar shift vanishes.", "no_band_to_a_reversed_state": "In r²SCAN+rVV10 the reversed state relaxed to a structure nearer to the tetragonal phase. It ended 0.38 Å rms from the pure tetragonal phase, with 3 atoms over 0.7 Å from its sites, and 16% of the way to the antipolar phase."}, "across the cation planes": {"motion": "The threefold oxygens go on through a plane of cations, by the Pbcm structure. That moves charge the opposite way to the other two routes.", "barrier_meV_per_formula_unit": {"r²SCAN+rVV10": 115.1, "r²SCAN": 126.6, "PBEsol": 118.5, "LDA": 115.0, "HSE06": 144.9}, "polarisation_uC_per_cm2": {"r²SCAN+rVV10": 62.9, "r²SCAN": 64.6, "PBEsol": 62.9, "LDA": 62.7}, "steepest_slope_as_a_field_there_and_back_MV_per_cm": {"r²SCAN+rVV10": [13.0, 13.0], "r²SCAN": [14.0, 13.9], "PBEsol": [13.7, 13.7], "LDA": [13.5, 13.6]}, "reversed_state's_energy_meV_per_formula_unit": {"r²SCAN+rVV10": 0.1, "r²SCAN": 0.1, "PBEsol": 0.1, "LDA": 0.1}, "r²SCAN+rVV10": {"anions'_mean_travel_against_the_cations_A": 0.67, "effective_charge_of_an_anion_over_that_travel_e": -2.07, "images": {"charge_switched_uC_per_cm2": [0.0, 8.1, 19.0, 32.3, 47.1, 63.0, 78.9, 93.6, 106.9, 117.7, 125.9], "energy_meV_per_formula_unit": [0.0, 7.0, 29.9, 66.3, 100.9, 115.0, 100.7, 66.1, 30.0, 7.1, 0.1], "largest_force_left_eV_per_A": 0.05}}, "top": {"r²SCAN+rVV10": {"a_b_c_A": [5.319, 4.994, 5.04], "volume_per_cation_site_A3": 33.48, "by_element": {"Pb": {"coordination": 5.2, "bond_A": 2.406, "bader_charge_e": 1.36}, "Zr": {"coordination": 6.0, "bond_A": 2.124, "bader_charge_e": 2.67}, "O": {"coordination": 3.0, "bond_A": 2.117, "bader_charge_e": -1.33}}, "mean_anion_shifts_from_fluorite_A": {"tetragonal_along_a": 0.356, "polar_along_c": 0.61, "antipolar_along_c": 0.61}}, "gap_eV": {"r²SCAN+rVV10": 3.2, "HSE06": 3.94}}}}, "lowest_free_path_found": {"search": "PET-MAD relaxed 2 paths, towards 1 reversed state. The one that was kept, by its r²SCAN+rVV10 top, began as the route across the cation planes, taken by single rows of oxygen. It has 6 high summits in PET-MAD, of which r²SCAN+rVV10 refined 2.", "barrier_meV_per_formula_unit": {"r²SCAN+rVV10": 27.0, "r²SCAN": 32.8, "PBEsol": 28.1, "LDA": 25.8, "HSE06": 39.4}, "PET-MAD": {"deepest_well_on_the_way_under_both_polar_states_meV_per_formula_unit": 14}, "r²SCAN+rVV10": {"barrier_eV_per_cell": 0.86, "barrier_over_the_lowest_uniform_one": 0.23, "rows_of_oxygen_at_the_top": {"under a fifth of the way": 4, "on their way": 4, "over four fifths of the way": 0}}, "top": {"r²SCAN+rVV10": {"a_b_c_A": [5.284, 5.01, 5.117], "volume_per_cation_site_A3": 33.87, "by_element": {"Pb": {"coordination": 5.5, "bond_A": 2.43, "bader_charge_e": 1.36}, "Zr": {"coordination": 6.5, "bond_A": 2.14, "bader_charge_e": 2.68}, "O": {"coordination": 3.3, "bond_A": 2.141, "bader_charge_e": -1.34}}, "mean_anion_shifts_from_fluorite_A": {"tetragonal_along_a": 0.347, "polar_along_c": 0.495, "antipolar_along_c": 0.503}}, "gap_eV": {"r²SCAN+rVV10": 3.25, "HSE06": 4.0}}}, "changes": {"from": "ZrO2, stress-free", "the barrier to uniform reversal across the cation planes, in meV per formula unit": {"r²SCAN+rVV10": -14.0, "r²SCAN": -15.8, "PBEsol": -16.3, "LDA": -15.7, "HSE06": -18.9, "methods_agree_on_the_sign": "yes"}, "the barrier on the lowest free path found, in meV per formula unit": {"r²SCAN+rVV10": -15.2, "r²SCAN": -8.0, "PBEsol": -13.5, "LDA": -12.5, "HSE06": -1.5, "methods_agree_on_the_sign": "too close to tell", "note": "The two paths lead to different reversed states, by different routes, which the methods can rank differently. The two paths differ in kind, as only one has its rows in step at its top."}, "the polarisation that reverses across the cation planes, in μC/cm²": {"r²SCAN+rVV10": -3.6, "r²SCAN": -3.2, "PBEsol": -3.3, "LDA": -3.4, "methods_agree_on_the_sign": "yes"}}, "r²SCAN+rVV10_structure_at_the_top_across_the_cation_planes": {"cell_A": [[10.639, 0.0, 0.0], [0.0, 9.989, 0.0], [0.0, 0.0, 10.08]], "fractional_positions": {"Pb": "0.9984 0.9800 0.9731; 0.2521 0.4796 0.2338", "Zr": "0.0182 0.0078 0.4793; 0.9834 0.2427 0.2325; 0.9820 0.2410 0.7271; 0.0172 0.5205 0.9734; 0.0194 0.5077 0.4731; 0.9925 0.7357 0.2374; 0.9846 0.7361 0.7120; 0.2330 0.0205 0.2334; 0.2309 0.0076 0.7336; 0.2578 0.2358 0.9693; 0.2656 0.2361 0.4949; 0.2320 0.5078 0.7275; 0.2669 0.7426 0.9743; 0.2682 0.7410 0.4796; 0.5138 0.0162 0.9804; 0.5178 0.0127 0.4751; 0.4948 0.2419 0.2277; 0.4883 0.2359 0.7253; 0.5105 0.5158 0.9822; 0.5154 0.5161 0.4766; 0.4829 0.7460 0.2289; 0.4827 0.7439 0.7290; 0.7397 0.0159 0.2244; 0.7348 0.0160 0.7303; 0.7673 0.2460 0.9779; 0.7675 0.2441 0.4780; 0.7365 0.5162 0.2264; 0.7325 0.5127 0.7318; 0.7555 0.7421 0.9792; 0.7619 0.7358 0.4814", "O": "0.1336 0.1681 0.1115; 0.1289 0.1610 0.3586; 0.1226 0.1472 0.6071; 0.1186 0.1496 0.8516; 0.0399 0.4319 0.2445; 0.1937 0.4208 0.4944; 0.0509 0.4291 0.7250; 0.1914 0.4258 0.9503; 0.1167 0.6679 0.0953; 0.1317 0.6496 0.3552; 0.1276 0.6473 0.5995; 0.1213 0.6610 0.8482; 0.0589 0.9258 0.2563; 0.1993 0.9291 0.4818; 0.0566 0.9208 0.7124; 0.2104 0.9318 0.9625; 0.3748 0.1103 0.1061; 0.3736 0.1143 0.3514; 0.3784 0.0963 0.6043; 0.3775 0.1076 0.8534; 0.4388 0.3329 0.4583; 0.3082 0.3213 0.7175; 0.4313 0.3359 0.0101; 0.3799 0.6169 0.1012; 0.3848 0.6142 0.3578; 0.3761 0.5996 0.6049; 0.3738 0.6003 0.8528; 0.3103 0.8385 0.2313; 0.4474 0.8297 0.4857; 0.3055 0.8239 0.7263; 0.4492 0.8305 0.9699; 0.6255 0.1561 0.1047; 0.6268 0.1540 0.3527; 0.6249 0.1518 0.6007; 0.6211 0.1557 0.8560; 0.5522 0.4327 0.2284; 0.6920 0.4279 0.4780; 0.5546 0.4233 0.7317; 0.6914 0.4315 0.9782; 0.6247 0.6562 0.1021; 0.6291 0.6558 0.3508; 0.6253 0.6518 0.6061; 0.6234 0.6541 0.8542; 0.5590 0.9314 0.2285; 0.6957 0.9232 0.4757; 0.5582 0.9278 0.7287; 0.6980 0.9329 0.9781; 0.8703 0.1172 0.1057; 0.8764 0.1003 0.3539; 0.8742 0.0995 0.6020; 0.8654 0.1146 0.8490; 0.8010 0.3306 0.2373; 0.9448 0.3239 0.4805; 0.8028 0.3297 0.7206; 0.9399 0.3385 0.9760; 0.8754 0.6102 0.1007; 0.8727 0.6077 0.3533; 0.8717 0.5964 0.6026; 0.8766 0.6142 0.8554; 0.8192 0.8361 0.1960; 0.9420 0.8214 0.4893; 0.8117 0.8331 0.7494"}}, "run_times": ["tighter r²SCAN+rVV10 relaxations of the phases in our DFT code, 12 runs (94 atoms): 63 to 279 s each on 8 vCPUs (AMD EPYC, Intel Xeon).", "one route's r²SCAN+rVV10 relaxations and elastic bands in our DFT code, with starts and steps from PET-MAD, 3 runs (94 atoms): 609 to 1,860 s each on 8 vCPUs (AMD EPYC, Intel Xeon).", "a search for paths with PET-MAD, and its r²SCAN+rVV10 saddles in our DFT code, 2 runs (94 atoms): 816 to 1,006 s each on 16 vCPUs (AMD EPYC 9R45, Intel Xeon 6975P-C).", "r²SCAN+rVV10 single points in our DFT code, with a search for lower electronic states and Bader charges (94 atoms): 783 s on 16 vCPUs (Intel Xeon).", "the phases, bands and saddle relaxed again in r²SCAN, in our DFT code, with steps from PET-MAD (94 atoms): 2,424 s on 8 vCPUs (Intel Xeon).", "tighter r²SCAN relaxations of the phases in our DFT code (94 atoms): 501 s on 8 vCPUs (Intel Xeon).", "r²SCAN single points in our DFT code, with a search for lower electronic states (94 atoms): 484 s on 16 vCPUs (AMD EPYC 9755).", "the phases, bands and saddle relaxed again in PBEsol, in our DFT code, with steps from PET-MAD (94 atoms): 949 s on 8 vCPUs (Intel Xeon).", "tighter PBEsol relaxations of the phases in our DFT code (94 atoms): 147 s on 8 vCPUs (AMD EPYC).", "PBEsol single points in our DFT code, with a search for lower electronic states (94 atoms): 118 s on 16 vCPUs (AMD EPYC).", "the phases, bands and saddle relaxed again in LDA, in our DFT code, with steps from PET-MAD (94 atoms): 526 s on 8 vCPUs (AMD EPYC).", "tighter LDA relaxations of the phases in our DFT code (94 atoms): 328 s on 8 vCPUs (Intel Xeon).", "LDA single points in our DFT code, with a search for lower electronic states (94 atoms): 70 s on 16 vCPUs (Intel Xeon).", "HSE06 single points in our DFT code, with a search for lower electronic states (94 atoms): 49 s on one H100.", "r²SCAN+rVV10 single points in our DFT code, with a search for lower electronic states and Berry phases (94 atoms): 667 s on 16 vCPUs (Intel Xeon 6975P-C).", "r²SCAN single points in our DFT code, with a search for lower electronic states and Berry phases (94 atoms): 346 s on 16 vCPUs (AMD EPYC).", "PBEsol single points in our DFT code, with a search for lower electronic states and Berry phases (94 atoms): 130 s on 16 vCPUs (Intel Xeon).", "LDA single points in our DFT code, with a search for lower electronic states and Berry phases (94 atoms): 61 s on 16 vCPUs (AMD EPYC).", "r²SCAN+rVV10 single points in our DFT code, with a search for lower electronic states, 2 runs (94 atoms): 154 to 166 s each on 16 vCPUs (AMD EPYC 9755, Intel Xeon 6975P-C)."]}